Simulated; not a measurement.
{"material": "amorphous As₃₄S₃₄Se₃₂", "family": "infrared chalcogenide glasses", "design": {"base": "Se", "second": "S", "second_percent": 34, "third": "As", "third_percent": 34, "fourth": null, "fourth_percent": 0}, "nominal_atomic_percent": {"As": 34.0, "S": 34.0, "Se": 32.0}, "method": "One cell of this glass, which learned potentials quenched from the melt and DFT then relaxed. One cell's values scatter about the glass's. The melts were cooled under a load, which was chosen to bring six trial glasses near their measured densities. So fast a quench leaves more disorder than a real glass has, and the composition may really crystallise or unmix. VASP then calculated the cells in r²SCAN+rVV10 at one k-point, without spin. A cell counts as relaxed if no force is over 0.15 eV/Å. A learned potential proposes how the ions follow a strain or a field, and directions in which it slides are pinned. That can leave one cell's modulus a fifth too high. The moduli are Voigt's averages, an upper bound. Neighbours are counted within 0.4 Å of the sum of their covalent radii but not across four-membered rings, and their means are over the atoms. The mean bond length averages each kind of bond's median. The formation energy is from the elements' crystals and molecules, whose runs had their own cutoff and k-meshes, with no correction. The electrons' responses are plain r²SCAN's. The spectrum is of independent electrons on a finer mesh, with the empty bands raised by HSE06's shift. Tauc's line is fitted where α is 100,000 to 400,000 per cm. The index is at 1550 nm, from that spectrum alone. The index leaves out the defects' absorption, below the Tauc gap or under 0.25 eV in r²SCAN. A nearly gapless cell's index can be a fifth from the others'.", "check_against_measurements": {"summary": "Against measurements on chalcogenide films and glasses, this method's mean error, and its root-mean-square error in a change, were: density 3% low and 4% (32 cases, and 1 with no value); Young's modulus 14% low and 20% (32 cases); index 7% high and 11% (18 cases); dielectric constant κ 4% high and 24% (8 cases, and 2 with no value); Tauc gap 22% low and 29% (27 cases). Over amorphous materials of all sorts, they were 1% high and 2% for 50 bond lengths, and 1% high and 13% for 53 coordination numbers. Between like materials the Tauc gap did no better than predicting no change. There were too few cases to judge dielectric constant κ. No formation energy or thermal conductivity was compared.", "properties": {"density": {"bar": "met", "least_change_taken_as_resolved": "10%"}, "Young's modulus": {"bar": "missed, with an error in a change of 20%, against a bar of 13% and 44% for predicting no change", "least_change_taken_as_resolved": "22%"}, "refractive index": {"bar": "missed, with an error in a change of 11%, against a bar of 3.5% and 22% for predicting no change", "least_change_taken_as_resolved": "13%"}, "mean bond length": {"bar": "missed, with an error in a change of 2.7% among films, against a bar of 2% and 22% for predicting no change", "least_change_taken_as_resolved": "4%"}, "mean coordination number": {"bar": "missed, with an error in a change of 13% (15% among films), against a bar of 10% and 69% for predicting no change", "least_change_taken_as_resolved": "17%"}}, "failed": {"Tauc gap, between like materials": "an error in a change of 29%, against a bar of 9% and 24% for predicting no change"}}, "atoms_in_the_cell": {"As": 34, "S": 34, "Se": 32}, "density_g_per_cm3": 3.69, "youngs_modulus_gpa": 14.257, "mean_coordination": 2.34, "mean_bond_length_angstrom": 2.337, "formation_energy_ev_per_atom": -0.024, "static_dielectric_constant": 10.068, "refractive_index": 2.656, "tauc_gap_ev": 1.693, "bulk_modulus_gpa": 13.336, "shear_modulus_gpa": 5.393, "electronic_dielectric_constant": 6.857, "hse06_gap_between_levels_at_gamma_ev": 1.636, "failures": [], "structure_from_the_learned_potential": {"cubic_cell_side_angstrom": 14.01, "positions_angstrom": {"As": [[8.845, 2.236, 9.139], [10.216, 9.987, 11.48], [7.156, 11.013, 13.381], [2.843, 11.2, 9.615], [13.18, 5.796, 9.713], [8.275, 0.076, 11.803], [7.354, 5.452, 5.726], [9.36, 12.077, 4.131], [3.336, 10.849, 5.996], [11.898, 4.917, 4.63], [0.904, 5.23, 5.942], [4.76, 7.625, 5.153], [7.158, 2.058, 12.892], [3.276, 4.771, 3.108], [3.03, 1.701, 1.658], [4.995, 4.179, 8.175], [1.437, 13.696, 11.729], [2.802, 10.944, 12.889], [13.518, 11.398, 4.38], [9.824, 3.013, 5.847], [11.981, 8.992, 2.654], [6.158, 13.894, 1.681], [11.125, 2.321, 0.774], [4.316, 2.148, 5.467], [1.863, 13.681, 4.362], [1.102, 0.41, 8.348], [8.568, 5.0, 0.65], [7.951, 10.915, 9.486], [0.923, 10.417, 1.329], [0.817, 8.566, 10.799], [6.34, 6.043, 10.792], [12.489, 2.267, 10.167], [10.101, 9.917, 6.363], [3.367, 6.993, 9.397]], "S": [[1.156, 2.859, 1.272], [7.591, 0.425, 9.639], [2.228, 13.665, 2.076], [11.538, 4.379, 10.28], [0.217, 11.603, 6.745], [5.368, 4.264, 2.351], [3.931, 9.938, 11.21], [12.787, 9.316, 4.783], [3.306, 13.272, 10.412], [4.976, 9.851, 4.737], [6.017, 3.836, 10.201], [8.278, 9.033, 10.77], [6.935, 6.457, 0.207], [10.428, 1.174, 4.607], [3.836, 12.963, 5.247], [11.201, 1.253, 12.787], [0.677, 7.224, 7.09], [10.141, 11.461, 9.734], [6.415, 12.876, 12.274], [13.931, 13.507, 10.06], [4.345, 4.375, 5.4], [1.542, 10.676, 3.533], [2.072, 1.871, 4.959], [8.049, 2.186, 7.002], [9.181, 9.821, 4.29], [12.513, 4.063, 0.082], [2.919, 4.87, 8.839], [10.728, 6.863, 5.118], [11.641, 7.441, 9.395], [2.51, 8.038, 7.308], [12.871, 4.497, 6.628], [11.828, 5.584, 1.217], [10.596, 12.118, 6.044], [2.972, 9.497, 0.564]], "Se": [[12.996, 9.163, 9.236], [12.038, 11.246, 1.996], [9.525, 11.253, 13.444], [7.179, 12.606, 5.162], [0.432, 2.68, 8.736], [3.727, 1.335, 13.331], [10.237, 6.644, 0.09], [13.938, 5.869, 3.8], [13.97, 8.263, 1.395], [9.468, 6.25, 6.781], [13.4, 13.659, 6.831], [8.027, 1.217, 0.969], [3.229, 7.176, 3.3], [12.483, 1.732, 3.963], [4.357, 1.88, 7.898], [7.814, 10.068, 7.248], [6.918, 7.137, 4.118], [2.183, 4.726, 0.73], [0.45, 10.498, 12.181], [5.224, 5.003, 0.219], [12.51, 13.557, 13.216], [13.853, 6.706, 11.911], [6.925, 11.622, 1.732], [10.986, 1.18, 8.596], [5.665, 7.244, 8.723], [8.381, 3.959, 4.158], [6.976, 0.532, 3.894], [2.022, 2.031, 11.881], [4.664, 11.088, 8.052], [4.356, 6.53, 11.944], [12.576, 0.653, 1.711], [8.865, 3.727, 12.565]]}}, "structure_relaxed_by_dft": {"cubic_cell_side_angstrom": 14.051, "positions_angstrom": {"As": [[8.537, 1.956, 9.278], [10.344, 9.57, 11.429], [7.454, 10.668, 13.575], [2.861, 11.07, 9.705], [13.006, 6.088, 9.597], [8.491, 13.622, 11.666], [7.59, 5.957, 5.649], [9.207, 12.392, 4.531], [3.33, 10.893, 6.178], [11.895, 5.095, 3.988], [0.685, 5.492, 5.652], [4.848, 7.817, 5.213], [7.615, 1.683, 12.701], [3.349, 4.877, 3.244], [3.537, 1.728, 1.763], [4.893, 4.323, 8.299], [1.804, 13.9, 11.791], [2.737, 10.97, 12.992], [13.697, 11.589, 4.564], [9.672, 3.181, 6.208], [11.641, 9.631, 2.451], [6.37, 13.639, 1.497], [11.616, 2.226, 1.099], [4.368, 2.209, 5.433], [1.949, 13.828, 4.468], [0.934, 0.679, 8.385], [8.896, 4.459, 0.326], [7.854, 10.517, 9.62], [0.998, 10.627, 1.481], [0.66, 8.684, 10.89], [6.172, 6.09, 11.024], [12.38, 2.69, 10.105], [10.014, 10.026, 6.52], [2.834, 6.892, 9.314]], "S": [[1.593, 2.614, 1.038], [7.533, 14.001, 9.612], [2.744, 13.75, 2.281], [11.256, 4.668, 9.778], [0.152, 11.538, 6.826], [5.279, 5.019, 1.907], [3.898, 9.851, 11.4], [12.53, 9.654, 4.576], [3.408, 13.174, 10.336], [4.903, 10.031, 4.738], [5.74, 3.947, 10.394], [8.316, 8.668, 10.961], [7.133, 5.427, 13.516], [10.603, 1.425, 5.101], [3.674, 13.144, 5.78], [11.673, 0.525, 13.595], [0.564, 7.495, 6.77], [10.067, 11.077, 9.718], [6.665, 12.477, 12.381], [0.049, 0.074, 10.401], [4.505, 4.477, 5.213], [1.599, 10.644, 3.687], [2.099, 1.956, 5.062], [7.957, 1.988, 7.052], [9.094, 10.118, 4.425], [12.89, 3.81, 14.012], [2.708, 4.711, 8.763], [10.542, 7.009, 3.849], [11.637, 7.8, 9.043], [2.458, 8.004, 7.295], [12.526, 5.304, 6.179], [12.114, 5.487, 0.811], [10.219, 12.3, 6.558], [2.788, 9.478, 0.661]], "Se": [[13.144, 9.395, 9.103], [11.835, 12.109, 2.172], [9.82, 10.879, 13.458], [6.907, 12.782, 5.179], [13.75, 2.744, 8.087], [4.366, 0.987, 13.541], [10.391, 6.222, 13.678], [0.016, 5.964, 3.372], [13.531, 8.802, 1.198], [9.778, 7.015, 5.893], [13.242, 13.507, 7.195], [8.208, 0.974, 0.867], [3.034, 7.228, 3.658], [12.698, 2.11, 4.672], [4.444, 1.984, 7.873], [7.717, 9.748, 7.36], [6.776, 7.271, 3.842], [2.082, 4.694, 0.45], [0.405, 10.71, 12.169], [4.537, 4.607, 13.9], [13.02, 13.004, 0.283], [13.411, 6.95, 11.898], [7.295, 11.441, 1.849], [10.783, 1.042, 9.269], [5.18, 7.354, 9.104], [8.352, 4.056, 4.367], [6.798, 0.522, 3.702], [2.98, 1.968, 11.915], [4.726, 10.987, 8.188], [4.24, 6.597, 12.56], [13.111, 1.042, 2.65], [9.655, 2.958, 12.564]]}}, "run_times": ["melt and quench on a learned NEP in LAMMPS, and an anneal on PET-MAD-S 1.6, 6 runs (100 atoms): 770 to 1,305 s each on 4 vCPUs (AMD EPYC, Intel Xeon).", "r²SCAN+rVV10 relaxation in VASP, 6 runs (100 atoms): 629 to 2,276 s each on 16 vCPUs (AMD EPYC, Intel Xeon).", "r²SCAN response to a field in VASP, with no result, 2 runs: 111 to 137 s each on 16 vCPUs (AMD EPYC, Intel Xeon).", "r²SCAN+rVV10 elastic constants in VASP, 6 runs (100 atoms): 761 to 1,337 s each on 16 vCPUs (AMD EPYC, Intel Xeon).", "HSE06 levels in VASP, 4 runs (100 atoms): 229 to 1,795 s each on 16 vCPUs (AMD EPYC, Intel Xeon).", "r²SCAN optical spectrum in VASP, 4 runs (100 atoms): 367 to 949 s each on 16 vCPUs (AMD EPYC, Intel Xeon).", "r²SCAN response to a field in VASP, 2 runs (100 atoms): 1,091 to 1,619 s each on 16 vCPUs (AMD EPYC, Intel Xeon).", "r²SCAN+rVV10 force constants in VASP, 2 runs (100 atoms): 450 to 1,255 s each on 16 vCPUs (AMD EPYC)."]}